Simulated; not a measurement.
{"material": "amorphous Ge₄₀As₁₀Te₄₃S₇", "nominal_atomic_percent": {"As": 10.0, "Ge": 40.0, "S": 7.0, "Te": 43.0}, "how_its_cells_were_made": "A learned potential (a NEP) cooled 6 melts of about 100 atoms (starting temperature 1200 K) at 0.7 K/ps, under 0.3 GPa, and another, PET-MAD, annealed them. VASP, in r²SCAN+rVV10 without spin, then relaxed each glass's atoms and volume at 0 K. The melts were cooled under a load, which was chosen to bring six trial glasses near their measured densities. So fast a quench leaves more disorder than a real glass has, and the composition may really crystallise or unmix.", "cell": "Number 2 of 6. One cell's values scatter about the glass's.", "atoms_in_the_cell": {"As": 10, "Ge": 40, "S": 7, "Te": 43}, "structure": {"method": "A learned potential's quench, last relaxed in r²SCAN+rVV10 by our DFT code.", "cubic_cell_side_angstrom": 14.409, "positions_angstrom": {"As": [[11.35, 1.02, 7.36], [4.76, 5.3, 10.89], [12.62, 2.78, 8.57], [8.13, 11.38, 3.56], [9.94, 8.12, 4.16], [9.25, 6.16, 5.58], [7.58, 8.93, 3.88], [6.52, 3.61, 11.36], [11.78, 7.98, 13.69], [11.12, 7.55, 11.3]], "Ge": [[13.57, 11.04, 4.17], [5.3, 6.55, 4.07], [1.59, 0.85, 10.17], [2.26, 12.75, 7.04], [4.77, 11.01, 12.8], [1.51, 2.46, 2.31], [10.02, 2.16, 5.58], [6.26, 12.52, 2.09], [9.96, 7.27, 7.7], [14.05, 2.49, 13.22], [13.08, 4.59, 6.97], [9.28, 10.98, 0.03], [12.98, 12.51, 0.19], [9.85, 6.76, 1.99], [5.46, 3.11, 2.57], [5.05, 7.04, 12.65], [2.9, 5.8, 6.79], [2.73, 7.19, 1.26], [0.24, 9.69, 7.71], [2.18, 4.89, 2.16], [3.64, 13.74, 10.09], [6.45, 6.39, 0.37], [11.02, 2.01, 0.11], [9.4, 1.98, 8.51], [14.18, 12.48, 10.45], [10.8, 13.77, 11.35], [7.15, 12.94, 8.88], [4.14, 8.77, 8.54], [2.81, 4.0, 11.72], [6.04, 7.18, 7.82], [2.19, 11.09, 1.7], [12.41, 6.79, 7.89], [7.28, 12.59, 5.56], [5.56, 2.8, 13.42], [0.87, 4.59, 5.74], [10.41, 12.69, 2.99], [8.85, 3.23, 0.34], [11.68, 9.96, 11.05], [3.46, 13.9, 4.46], [7.15, 8.96, 6.35]], "S": [[0.88, 11.14, 6.01], [4.84, 7.61, 1.94], [4.96, 4.44, 0.5], [3.88, 4.6, 3.72], [8.72, 13.25, 7.09], [8.1, 2.5, 6.75], [0.35, 0.56, 12.09]], "Te": [[11.7, 2.81, 12.14], [3.29, 1.75, 12.97], [12.41, 11.17, 8.79], [5.55, 13.29, 11.85], [2.57, 7.76, 13.13], [10.3, 13.91, 14.03], [11.87, 12.8, 5.19], [0.84, 4.9, 13.2], [13.74, 10.57, 12.55], [13.2, 8.29, 5.92], [8.45, 0.6, 10.5], [11.28, 4.53, 4.97], [2.33, 11.42, 9.61], [5.56, 11.04, 6.82], [10.47, 4.24, 9.24], [0.15, 5.8, 3.58], [5.6, 9.15, 11.05], [3.67, 0.96, 2.06], [5.36, 4.8, 6.96], [0.26, 14.41, 8.06], [11.93, 5.74, 0.71], [6.09, 0.24, 4.52], [2.5, 12.0, 13.69], [1.16, 2.12, 4.95], [6.38, 10.33, 0.29], [11.76, 10.55, 1.61], [9.45, 11.26, 11.59], [8.3, 4.67, 2.5], [5.06, 0.29, 8.16], [8.04, 6.66, 9.44], [13.46, 6.95, 10.31], [8.35, 4.9, 12.75], [3.34, 7.95, 5.42], [13.4, 1.97, 1.4], [1.87, 3.29, 9.42], [9.46, 9.8, 7.28], [0.52, 12.87, 2.59], [9.13, 8.19, 14.19], [9.64, 1.1, 3.31], [0.97, 8.85, 2.27], [7.13, 1.25, 0.31], [4.17, 11.35, 3.43], [2.26, 6.88, 9.09]]}}, "density": {"method": "The volume that VASP's r²SCAN+rVV10 gave after the learned potential's quench.", "known_error": "It was about 4% under the measured density in 32 chalcogenide glasses and films.", "g_per_cm3": 5.2}, "thermal_conductivity": {"method": "Calculated by the harmonic theory of Allen and Feldman, in r²SCAN+rVV10 without spin, by our plane-wave PAW DFT code. That relaxed the cell's atoms again at its volume, to 0.003 eV/Å, and found its force constants by perturbation theory, at 300 eV and Γ. They were interpolated to 4×4×4 wavevectors, with the long-ranged forces of the Born charges. A mode's diffusivity sums its couplings to the others by the heat flux, and we gave that sum's delta function a Gaussian's standard deviation of 0.36 meV, which is four spacings of the lower half of the modes. The modes have Bose–Einstein statistics, and the structure is frozen at every temperature. Anharmonicity, the long free paths of sound waves, any electrons' heat and a film's interfaces are left out.", "known_error": "It usually reads low, and it failed its check on changes. For about 35 chalcogenide glasses and films at room temperature, it gave a median of about 0.75 of the measured value, and 0.6 to 1.15 for eight in ten. Most bulk selenides read about 0.7, as did Ge₂Sb₂Te₅, the best-measured film, while one laboratory's films and two Te-rich glasses mostly read high. It followed the changes among bulk Ge–Ga–Se glasses, but among like tellurides it did worse than assuming none. Other temperatures are unchecked, and many such glasses soften or crystallise below 600 K.", "at_300_k_w_per_m_k": 0.155, "along_x_y_and_z_at_300_k_w_per_m_k": [0.152, 0.153, 0.158], "by_temperature_w_per_m_k": {"100 K": 0.142, "150 K": 0.149, "200 K": 0.152, "250 K": 0.154, "300 K": 0.155, "400 K": 0.155, "500 K": 0.156, "600 K": 0.156}}, "dielectric_response": {"method": "Perturbation theory in r²SCAN+rVV10 by our DFT code, on one shifted k-point, with the ions' part from the harmonic modes at Γ. One soft mode can dominate that part in a cell.", "known_error": "These weren't checked against measurements, and defect levels in a quenched cell's gap can inflate them. In 99 chalcogenide cells the electronic constant was a median 6% above that of a method in VASP, and the static one 9%. In this cell, the program warned that the k-points may be too few for this response.", "electronic_dielectric_constant": 16.4, "static_dielectric_constant": 30.9, "mean_born_charges_e": {"As": 0.01, "Ge": 2.19, "S": -2.68, "Te": -1.6}}, "run_times": ["r²SCAN+rVV10 relaxation, perturbation theory with a field and Allen–Feldman sums in our DFT code (100 atoms): 1,063 s on 16 vCPUs (AMD EPYC)."]}